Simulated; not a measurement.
{"formula": "V4O7", "space_group": "P-1", "property": "the band gap in LAK, TASK, mTASK or HLE17, semilocal stand-ins for a hybrid", "method": {"name": "a meta-GGA made for gaps, starting from the crystal as relaxed in r²SCAN+U (U = 1 eV on V)", "program": "VASP 6.6.1", "settings": {"functional": "LAK"}, "run_in": "LAK", "in_general": "Each meta-GGA is self-consistent on the ground state's structure and magnetic order, without spin–orbit coupling. In our tests against measured gaps, mean errors for s–p semiconductors and wide-gap insulators were: TASK +0.1 and −0.5 eV, mTASK +0.4 and +0.5, LAK −0.2 and −2.4, HLE17 −0.3 and −1.7, and r²SCAN −0.6 and −2.5. All were low for oxides with empty d shells, and TASK averaged −0.7 in oxides and fluorides. VASP gives the levels, and our own scripts find the band edges. Any check in GPAW calls Libxc through a wrapper of our own for LAK and HLE17, and makes some of its PAW files afresh."}, "structure": {"cell": {"a": 5.553, "b": 6.854, "c": 6.966, "alpha": 63.31, "beta": 71.54, "gamma": 76.48}, "sites": [["V", "2i", 0.193, 0.0972, 0.2565], ["V", "2i", 0.1868, 0.102, 0.7542], ["V", "2i", 0.2754, 0.6319, 0.5925], ["V", "2i", 0.2776, 0.6259, 0.0893], ["O", "2i", 0.03, 0.1689, 0.0155], ["O", "2i", 0.0852, 0.4001, 0.2513], ["O", "2i", 0.1656, 0.7726, 0.302], ["O", "2i", 0.2008, 0.944, 0.5727], ["O", "2i", 0.3576, 0.3294, 0.5929], ["O", "2i", 0.4041, 0.525, 0.8496], ["O", "2i", 0.4528, 0.8902, 0.8708]], "relaxed_in": "r²SCAN+U (U = 1 eV on V)", "starting_structure": "a measured one from the Crystallography Open Database"}, "values": {"band_gap_in_LAK_in_eV": 0, "excess_of_the_least_direct_gap_over_the_band_gap_in_LAK_in_eV": null}, "notes_on_the_results": {"notes": ["Band gap in LAK, by VASP, on the structure and in the magnetic order that r²SCAN+U gave: none, or under 0.05 eV, as the valence and conduction bands touch or nearly do. It is a half-metal, with a gap of 3.64 eV in the minority spin. It keeps the ground state's symmetry and order of moments, so a gapped state with the orbitals or the charges ordered otherwise would be missed. It has no U, but was started by a run in r²SCAN with one, in the ground state's filling of the d orbitals, and kept that filling.", "Band gap in r²SCAN+U itself, by our DFT code in the ground state: 0.28 eV, indirect, from the zone-boundary point k = (0, 0, 0.5) to the zone-boundary point k = (0.5, 0, 0). Here k is in the reciprocal axes of the conventional cell.", "Moments within atomic spheres in LAK: V 0.91 to 1.41 μB (r²SCAN+U has 0.89 to 1.43)."]}, "run_times": {"this_calculation": ["VASP, LAK ground state and band-edge search, including its r²SCAN+U start (22 atoms, 96 k-points, spin-polarised): 2.4 h on 16 vCPUs (Intel Xeon)."]}}